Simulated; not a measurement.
{"formula": "Li4SnO4", "space_group": "Cmcm", "property": "relaxed structure and formation energy", "method": {"name": "r²SCAN", "program": "dft", "known_error": "On oxides and halides in our tests, it missed measured formation enthalpies by 0.07 eV per atom and volumes by 1% on average. Its competing phases and elements may have used any of our builds. Put on one zero, their energies agreed within 0.13 meV per atom in nine of ten, but about one magnetic run in fifty ended in another state."}, "notes": ["A learned potential took the relaxation's first steps, and DFT finished it. No distortion of lower symmetry was looked for, except any that an order of spins or orbitals brings, so the crystal may be unstable against one.", "The values with spin–orbit coupling rest on a further run, with no atom moved. All the others leave it out.", "The hull is built from a list of measured and predicted phases of these elements, in the same method. Most of those were relaxed by a learned potential and then loosely by DFT, which in a few left the potential's cell as it was.", "A label such as Li1 counts that element's sites, in the structure's order.", "The formation energy is relative to bcc Li, grey Sn and O₂ molecules.", "The gap in r²SCAN is typically 20 to 30% too narrow, by our tests."], "values": {"formation_energy_eV_per_atom": -2.013, "energy_above_hull_meV_per_atom": 32, "cohesive_energy_eV_per_atom": 4.34, "band_gap_eV": 3.4, "gap_is_direct": true, "least_direct_gap_eV": 3.4, "density_g_per_cm3": 3.72, "volume_Å3_per_atom": 10.43, "magnetic_order": "none", "formation_energy_with_spin_orbit_eV_per_atom": -2.011, "band_gap_with_spin_orbit_eV": 3.4, "least_direct_gap_with_spin_orbit_eV": 3.4, "dimensions_of_bonding": 3, "is_polar": false, "nearest_neighbours_Å": {"Li–O": 1.92, "Sn–O": 1.97}, "neighbours": {"Li1": "4 O (2 at 1.92 and 2 at 1.96 Å) [LiO₄ tetrahedron, angles 99 to 117°]", "Li2": "4 O (2 at 1.96, 1 at 1.98 and 1 at 2.09 Å) [LiO₄, with angles of 99, 101, 111 and 130°]", "Sn": "4 O at 1.97 Å [SnO₄ tetrahedron, angles 105 to 123°]", "O1": "4 Li at 1.96 Å and 1 Sn at 1.97 Å", "O2": "4 Li (2 at 1.92, 1 at 1.98 and 1 at 2.09 Å) and 1 Sn at 1.97 Å"}, "shortest_distances_of_other_pairs_Å": {"Li–Li": 2.36, "Li–Sn": 3.0, "Sn–Sn": 3.86}, "lowest_mixture_of_other_formulas": [{"formula": "Li8SnO6", "space_group": "R-3", "share_of_atoms": 0.556, "formation_energy_eV_per_atom": -2.032, "structure_is_from": "the Materials Project"}, {"formula": "Li2SnO3", "space_group": "C2/c", "share_of_atoms": 0.444, "formation_energy_eV_per_atom": -2.061}], "energy_above_that_mixture_meV_per_atom": 32}, "structure": {"cell": {"a": 8.137, "b": 7.262, "c": 6.357}, "sites": [["Li", "8e", 0.1564, 0, 0], ["Li", "8g", 0.1448, 0.2605, 0.25], ["Sn", "4c", 0, 0.6508, 0.25], ["O", "8f", 0, 0.2049, 0.0117], ["O", "8g", 0.2127, 0.5219, 0.25]], "relaxed_in": "r²SCAN", "before_relaxation": {"source": "a calculated one from the Open Quantum Materials Database", "space_group": "Cmcm", "cell": {"a": 8.189, "b": 7.2, "c": 6.415}, "sites": [["Li", "8e", 0.1565, 0, 0], ["Li", "8g", 0.1463, 0.2596, 0.25], ["Sn", "4c", 0, 0.6485, 0.25], ["O", "8f", 0, 0.2064, 0.0124], ["O", "8g", 0.215, 0.5209, 0.25]]}}, "notes_on_the_results": {"notes": ["Through its 4 O, each Li shares edges with 3 Li, and corners with 6 Li (Li–O–Li 94 to 162°) and 4 Sn. Through its 4 O, Sn shares corners with 16 Li.", "Learned potentials relaxed some other structures of this formula and put them higher, and DFT didn't calculate them. The nearest is in space group P-1, and is estimated to lie about 60 meV per atom higher.", "The relaxed crystal is itself among the listed phases, one built by analogy with a form of Li₄PbO₄.", "No moments survive from a start with parallel spins.", "The band gap is direct, at Γ."]}, "run_times": {"relaxation_and_ground_state": ["The learned potential PET-MAD, first guess at the structure, which DFT may not use (18 atoms): 14 s on 4 vCPUs (AMD EPYC).", "r²SCAN single point, 3 runs (18 atoms): from 7 s (32 k-points) to 16 s (60 k-points, spin-polarised) on 4 vCPUs (Intel Xeon), summing to 38 s.", "r²SCAN relaxation (18 atoms, 60 k-points, 6 steps): 14 s on 4 vCPUs (Intel Xeon).", "r²SCAN single point with band energies (18 atoms, 60 k-points, bands at 76 k-points): 12 s on 16 vCPUs (Intel Xeon).", "r²SCAN single point with band energies (18 atoms, 60 k-points, bands at 4 k-points): 9 s on 4 vCPUs (Intel Xeon).", "r²SCAN+SOC single point with band energies (18 atoms, 32 k-points, bands at 9 k-points): 13 s on 16 vCPUs (Intel Xeon).", "Together these used 12 vCPU-minutes."]}}